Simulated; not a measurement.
{"film": "amorphous In–Ga–Zn oxide (In:Ga:Zn = 5:1:6)", "defect": "an oxygen vacancy", "method": "Plane-wave PAW DFT in VASP 6.6.1, with the potentials In_d, Ga_d_GW, Zn, O and H, at 450 eV, in a periodic amorphous cell of about 72 metal atoms, made self-consistent at the one k-point (¼, ¼, ¼). Each run begins with a rough one in PBEsol, which in a charged cell gives a BRMIX warning, as it starts from neutral atoms. Every run is a single point at a structure that r²SCAN relaxed in our DFT code, in a cell that a learned potential had quenched. A defect's structure is a minimum from a search about one site. It needn't be the lowest there, nor its charge the stable one. The cell has one defect for about 100 O, and a uniform background cancels any charge. Its O are matched to the perfect film's by the least movement, which also names any vacant site, and a distance from the defect is from the nearest of that site and its H. r²SCAN and LAK are meta-GGAs, and HSE06 is a screened hybrid. A shift is a core electron's binding energy, as XPS sees it, less its element's mean in the perfect cell. An initial-state shift has no hole, and is that of the depth of r²SCAN's 1s level, for the metals too. A shift with the hole comes from the cost in total energy of taking an electron from one atom's O 1s, In 3d, Ga 2p or Zn 2p shell and out of the cell, while the valence electrons relax, without spin, and the atoms and the other core electrons are held. That cost less the 1s level's depth is set against its mean over eight O, or two atoms of that metal, drawn at random from the perfect cell, and the difference is added to the initial-state shift. A defect's cell is aligned with the perfect one on the levels of the half of the atoms that lie furthest from the defect. The atoms described are any hydroxyl's O, the nearest metal to any H on metal and, where electrons are trapped, the nearby metal or pair of metals whose spheres gain most s electrons in r²SCAN. Beside an H, those must also match the metals that hold the electrons in our DFT code. If that leaves no O or no metal, the most changed one is added, which is that within 4 Å whose 1s level the defect moves most, up or down. In, Ga and Zn count as bonded to O within 2.65, 2.35 and 2.5 Å, and to H within 2.45, 2.2 and 2.25, and H to O within 1.3.", "film's_making": "The film is modelled by 7 cubic, periodic and stoichiometric cells of 162 atoms, with no surface and no hydrogen of their own. A learned potential cooled each from a melt, at 10 K/ps from 1,900 to 700 K, at no pressure. 1 more of this film's cells was dropped for beginning to crystallise. r²SCAN relaxed the cells to zero pressure, though a cube keeps a shear stress of about 1 GPa, and aged them: it put a vacancy (neutral, and +2) or a proton at each O, or a hydride beside each metal atom, relaxed, undid that and relaxed again, and kept any form that was over 0.04 eV lower with no O–O or metal–metal bond. A wider search can still find lower ones. A sputtered or ALD film isn't made so, and its structure may differ.", "known_errors": "An initial-state shift can have the wrong sign beside a defect: in our first 450 or so defects, r²SCAN's hole added 0.4 to 1.0 eV at a hydroxyl, and took 0.3 to 1.0 eV from a metal with trapped electrons, 0.2 ± 0.1 from a hydride's metal and 0.1 ± 0.2 from an O beside a vacancy. Beside a charged defect that was alone, with no free carriers, the shifts would be roughly 0.2 eV higher for each positive charge and lower for each negative one, which can be 100% of them, and that isn't added. The few drawn atoms leave the zero of the shifts with a hole unsure by about 0.04 eV, or 8% of a shift of 0.5 eV. In five defects' cells, a cutoff of 600 eV or four k-points moved r²SCAN's shifts by at most 0.01 eV, or 2% of their mean size. Between gases, such shifts were within about 5% of those of PySCF with all electrons, though each metal had only two or three gases. No larger cell was tried, and no second code has repeated a film.", "lab_check": "Against hydroxyls' measured O 1s shifts in eight crystalline hydroxides and oxyhydroxides, r²SCAN's were 14% (0.16 eV) off on average, mostly too small, which passes our bar of 25%. LAK's and HSE06's were 12% off. In amorphous InGaZnO₄, ZnGa₂O₄ and ZnAl₂O₄, seven separations of O 1s from a metal's line, less the same in that metal's own oxide, were 92% (0.23 eV) off in r²SCAN, which misses that bar, though the sources themselves scatter by 0.1 to 0.3 eV. The shifts of metal–metal bonds in GaSe and InSe had the right sign and were 33% too small, but are too few for a test. No shift at a vacancy or a hydride was checked.", "series": "XPS shifts: oxygen vacancies in amorphous In–Ga–Zn oxide (In:Ga:Zn = 5:1:6)", "cell": {"name": "cell 3, site 97", "atoms_with_no_defect": "In30 Ga6 Zn36 O90", "side_Å": 12.78, "film's_density_g/cm³": 6.14}, "charge": "0", "metals_about_the_vacant_site_in_the_perfect_film": "In4", "atoms_within_4_Å_of_the_defect_or_described_below,_by_their_numbers_in_this_cell,_xyz_in_Å": "the vacant site: 0.00 0.00 0.00; In 15: 1.29 0.21 0.72; In 11: -0.31 -1.98 -0.72; In 17: -0.63 1.02 -1.83; O 123: -2.14 -0.35 -0.85; In 25: -2.26 -0.21 1.26; O 107: -1.13 -1.96 1.31; O 97: 0.21 -0.86 -2.63; O 80: 0.28 2.64 -1.00; O 152: -1.83 1.78 1.73; O 151: 2.84 1.35 -0.21; O 88: 2.18 -1.10 2.19; O 91: 1.78 1.61 2.32; O 103: -0.06 0.01 3.54; O 142: 3.28 -1.37 -0.50; Zn 70: -0.27 1.98 3.07; In 1: 0.58 -2.06 3.15; O 111: 1.26 -3.57 -0.61; Zn 49: -1.96 3.28 0.53; Zn 55: 2.15 3.13 -0.83", "about_this_form": ["In r²SCAN this form's highest filled level lies 0.3 to 0.7 eV under the conduction edge. ", "In 17 gains under 0.2 e of Bader charge in our DFT code's r²SCAN, or a tenth of the two trapped electrons, so it isn't counted as sharing them."], "atoms": [{"line": "O 1s of atom 123", "is": "the most changed O within 4 Å", "neighbours_(and_how_many_O_each_metal_has)": "In at 2.12 Å (4 O), In at 2.19 Å (5 O), In at 2.26 Å (4 O), In at 2.46 Å (5 O)", "from_the_defect_Å": 2.33, "in_the_perfect_film": "In at 2.09 Å (5 O), In at 2.19 Å (6 O), In at 2.37 Å (6 O), In at 2.45 Å (6 O)", "moved_from_there_Å": 0.21, "initial-state_shift_in_r²SCAN_eV": 0.73, "of_which_the_change_from_the_perfect_film_eV": 0.7, "shift_with_the_hole_eV": {"r²SCAN": 0.32, "LAK": 0.33, "HSE06": 0.37}}, {"line": "In 3d of atom 15", "is": "a metal with a share of the trapped electrons", "neighbours": "O at 2.14, 2.17 and 2.18 Å; nearest metal In at 3.07 Å", "from_the_defect_Å": 1.49, "in_the_perfect_film": "O at 1.99, 2.06, 2.07 and 2.09 Å; nearest metal In at 3.11 Å", "moved_from_there_Å": 0.5, "s_electrons_gained_in_r²SCAN": 0.14, "initial-state_shift_in_r²SCAN_eV": 0.36, "of_which_the_change_from_the_perfect_film_eV": 0.34, "shift_with_the_hole_eV": {"r²SCAN": -0.35, "LAK": -0.33, "HSE06": -0.38}}, {"line": "In 3d of atom 17", "is": "a metal that gains s electrons but holds little of the trapped ones", "neighbours": "O at 2.03, 2.04, 2.21 and 2.26 Å; nearest metal Zn at 3.10 Å", "from_the_defect_Å": 2.18, "in_the_perfect_film": "O at 2.09, 2.09, 2.20, 2.34, 2.37 and 2.44 Å; nearest metal Zn at 3.20 Å", "moved_from_there_Å": 0.15, "s_electrons_gained_in_r²SCAN": 0.05, "initial-state_shift_in_r²SCAN_eV": 0.46, "of_which_the_change_from_the_perfect_film_eV": 0.39, "shift_with_the_hole_eV": {"r²SCAN": 0.16, "LAK": 0.16, "HSE06": 0.17}}], "other_atoms_within_4_Å": {"columns": "the atom (and its neighbours), its distance from the defect in Å, its initial-state shift in r²SCAN, and the change in that from the perfect film, in eV", "rows": ["In 11 (5 O, was 6 O) 2.13 0.60 0.44", "In 25 (4 O, was 6 O) 2.60 0.96 0.51", "O 107 (In4) 2.62 0.33 0.25", "O 97 (In2Zn2) 2.78 0.57 0.47", "O 80 (InZn2) 2.84 -0.16 0.51", "O 152 (InZn3) 3.08 0.60 0.18", "O 151 (In2GaZn) 3.15 0.08 -0.11", "O 88 (In4) 3.28 -0.05 -0.12", "O 91 (In3Zn, was In3) 3.34 -0.35 0.02", "O 103 (In3Zn, was In4Zn) 3.54 -0.22 -0.25", "O 142 (In2Ga) 3.59 -0.01 -0.21", "Zn 70 (5 O, was 4 O) 3.67 -0.01 -0.09", "In 1 (6 O) 3.81 -0.38 -0.05", "O 111 (In3Zn) 3.83 0.56 -0.05", "Zn 49 (4 O) 3.85 0.06 -0.08", "Zn 55 (4 O) 3.89 0.07 0.15"]}, "initial-state_shifts_in_r²SCAN_of_the_cell's_89_O": {"mean_change_from_the_perfect_film_of_the_11_within_4_Å_eV": 0.13, "greatest_eV": {"here": 0.95, "at_the_same_sites_in_the_perfect_film": 0.88}, "number_over_+0.8_eV": {"here": 3, "at_the_same_sites_in_the_perfect_film": 2}}, "mean_seconds_for_one_hole_on_16_vCPUs,_with_the_last_two_starting_from_r²SCAN's_orbitals": {"the start in PBEsol": 248, "r²SCAN": 433, "LAK": 543, "HSE06": 2742}, "run_times": ["r²SCAN ground state, with core levels and field gradients, in VASP, 2 runs (161 to 162 atoms): 572 to 588 s each on 16 vCPUs (AMD EPYC, Intel Xeon).", "single points with a core hole in r²SCAN, then LAK, then HSE06, in VASP, 3 runs (161 atoms): 3,590 to 4,230 s each on 16 vCPUs (AMD EPYC, Intel Xeon).", "LAK ground state, with core levels and field gradients, in VASP (161 atoms): 703 s on 16 vCPUs (AMD EPYC).", "HSE06 ground state, with core levels and field gradients, in VASP (161 atoms): 2,916 s on 16 vCPUs (AMD EPYC)."]}